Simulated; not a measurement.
{"formula": "Hf6BAs2", "space_group": "P-62m", "property": "orbital make-up of the electronic states", "method": {"name": "r²SCAN, with Löwdin's projections of the states", "program": "our DFT code", "known_error": "In our tests on 61 crystals, our DFT code and VASP agreed within 0.05 eV on a centre and 1 point on a share nine times in ten, but another choice of orbitals often changes a share by 10 to 60% of itself, and typically moves a centre by 0.1 eV, or by 0.3 for an early metal's d and 0.7 for a metal's p."}, "notes": ["Our DFT code projects the states on free atoms' orbitals, made orthogonal by Löwdin's method, and our own script averages over energy, so counts and shares are approximate.", "A shell's centre is the mean energy of the middle 80% of its filled states, over all its element's atoms, and its marks are the means around their 10% and 90% points. Its count includes its share of the bonds, so a formally empty shell has one too.", "Energies are from the Fermi level, and states are counted down to −17 eV. A shell may have gaps between its marks, so its centre is a mean and needn't be a level. Weight in a distant band can pull a mark far out, and the centre too.", "Densities of states are of both spins, and are converged to about 5%, except beside narrow peaks and in dips. Those at the Fermi level are averaged over about 0.1 eV, so beside a steep edge they take in its tail.", "The rest of the states lies in shells that aren't named, such as most elements' outer s, or in no orbital, as between the atoms. Most metals' empty p shells aren't projected on, so their neighbours' counts and shares take in part of that weight.", "These states are calculated without spin–orbit coupling, which would split Hf 5d."], "values": {"filled_shells": {"Hf 5d": {"electrons_per_atom": 3.1, "centre_eV": -2.32, "lower_mark_eV": -6.5, "upper_mark_eV": -0.7}, "B 2p": {"electrons_per_atom": 2.6, "centre_eV": -2.89, "lower_mark_eV": -4.7, "upper_mark_eV": -1.3}, "As 4s": {"electrons_per_atom": 1.4, "centre_eV": -12.34, "lower_mark_eV": -13.0, "upper_mark_eV": -9.7}, "As 4p": {"electrons_per_atom": 3.7, "centre_eV": -4.47, "lower_mark_eV": -6.1, "upper_mark_eV": -2.3}}, "states_at_the_fermi_level_per_eV_per_atom": 0.23, "mean_states_per_eV_per_atom_in_ranges_from_the_fermi_level": {"−1.5 to 0 eV": 0.71, "−0.3 to 0 eV": 0.26, "0 to 0.3 eV": 0.25, "0 to 1.5 eV": 0.63}, "shares_at_the_fermi_level_percent": {"Hf 5d": 91, "As 4p": 3, "B 2p": 1, "the rest": 4}, "states_at_the_fermi_level_per_eV_per_atom_of_its_element": {"Hf 5d": 0.32, "B 2p": 0.029, "As 4s": 0.002, "As 4p": 0.031}}, "structure": {"cell": {"a": 7.192, "c": 3.598}, "sites": [["Hf", "3f", 0.4045, 0, 0], ["Hf", "3g", 0.7615, 0, 0.5], ["B", "1a", 0, 0, 0], ["As", "2d", "1/3", "2/3", 0.5]], "relaxed_in": "r²SCAN", "starting_structure": "a calculated one from the Open Quantum Materials Database"}, "ground_state": {"method": "r²SCAN", "program": "our DFT code", "energy_above_hull_meV_per_atom": 10, "magnetic_order": "none"}, "notes_on_the_results": {"notes": ["Within 1.5 eV of the Fermi level the density of states, per eV and atom and averaged over about 0.1 eV, is highest (1.33) at −1.10 eV. It stays above half of that from −1.83 to −0.78 eV, which reaches beyond those 1.5 eV. Within 1.5 eV of the Fermi level it is lowest (0.21) at +0.10 eV."]}, "run_times": {"this_property": ["Our DFT code, r²SCAN single point with density of states (9 atoms, 360 k-points, 2,178-point k-mesh for the density of states): 37 s on 16 vCPUs (AMD EPYC)."]}}